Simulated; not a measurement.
{"formula": "W3MoSe4S4", "space_group": "P3m1", "property": "dielectric response", "method": {"name": "r²SCAN perturbation theory for the field, and r²SCAN+rVV10 finite displacements for the vibrations, at 0 K", "program": "dft", "known_error": "In our tests against measurements, in r²SCAN, electronic permittivities over 5, in transition metals' compounds, were typically 16% too high (12 crystals), and static ones under 20 in those compounds were 13% off (10, mostly measured at room temperature)."}, "notes": ["In our tests on crystals that have gaps under 1.5 eV and no Pb or Bi, the electronic permittivity was up to 40% off.", "The indices and the reflectance, at normal incidence, hold well below the gap and above the vibrations, and the polarisability is by Clausius and Mossotti's relation. A single permittivity is a mean over directions, and the single index and the reflectance follow from the mean electronic permittivity. The principal indices are listed lowest first, and the birefringence is their spread.", "Tensors have x along a and y in the plane of a and b, and a Born tensor is that of the atom at its site's listed position, with a row for each direction of the field. An element's sites are numbered in the structure's order.", "The listed frequencies are harmonic, at Γ and transverse, with each degenerate set given once. Stability away from Γ wasn't calculated.", "The static permittivity is for a cell that keeps its shape, so it leaves out any part from a piezoelectric strain.", "The values leave out spin–orbit coupling.", "The remaining notes are on the crystal's structure and ground state.", "With spin–orbit coupling a gap in r²SCAN+rVV10 is usually too narrow, so it needn't be nearer the real one than the gap without."], "caution": "Some of these results are doubtful; see the notes after them.", "structure": {"cell": {"a": 3.232, "c": 25.643}, "sites": [["W", "1a", 0, 0, 0], ["W", "1a", 0, 0, 0.4918], ["W", "1b", "1/3", "2/3", 0.2501], ["Mo", "1b", "1/3", "2/3", 0.7416], ["Se", "1a", 0, 0, 0.6759], ["Se", "1a", 0, 0, 0.8072], ["Se", "1b", "1/3", "2/3", 0.0659], ["Se", "1b", "1/3", "2/3", 0.9341], ["S", "1a", 0, 0, 0.1899], ["S", "1a", 0, 0, 0.3102], ["S", "1b", "1/3", "2/3", 0.4316], ["S", "1b", "1/3", "2/3", 0.5519]], "relaxed_in": "r²SCAN+rVV10", "starting_structure": "a calculated one from the Alexandria database"}, "values": {"static_permittivity": 11.7, "electronic_permittivity": 11.6, "ionic_permittivity": 0.13, "refractive_index": 3.4, "principal_refractive_indices": [2.442, 3.789, 3.789], "birefringence": 1.348, "reflectance_below_the_gap": 0.298, "electronic_polarisability_Å3_per_formula_unit": 43.1, "static_permittivity_tensor": [[14.5, 0, 0], [0, 14.5, 0], [0, 0, 5.99]], "electronic_permittivity_tensor": [[14.4, 0, 0], [0, 14.4, 0], [0, 0, 5.96]], "born_charges_e": [{"site": "W1", "mean": -0.93, "tensor": [[-1.15, 0, 0], [0, -1.15, 0], [0, 0, -0.51]]}, {"site": "W2", "mean": -0.38, "tensor": [[-0.36, 0, 0], [0, -0.36, 0], [0, 0, -0.41]]}, {"site": "W3", "mean": -0.38, "tensor": [[-0.36, 0, 0], [0, -0.36, 0], [0, 0, -0.4]]}, {"site": "Mo", "mean": -1.33, "tensor": [[-1.7, 0, 0], [0, -1.7, 0], [0, 0, -0.59]]}, {"site": "Se1", "mean": 0.66, "tensor": [[0.85, 0, 0], [0, 0.85, 0], [0, 0, 0.28]]}, {"site": "Se2", "mean": 0.67, "tensor": [[0.85, 0, 0], [0, 0.85, 0], [0, 0, 0.32]]}, {"site": "Se3", "mean": 0.46, "tensor": [[0.57, 0, 0], [0, 0.57, 0], [0, 0, 0.23]]}, {"site": "Se4", "mean": 0.46, "tensor": [[0.57, 0, 0], [0, 0.57, 0], [0, 0, 0.24]]}, {"site": "S1", "mean": 0.2, "tensor": [[0.18, 0, 0], [0, 0.18, 0], [0, 0, 0.23]]}, {"site": "S2", "mean": 0.19, "tensor": [[0.18, 0, 0], [0, 0.18, 0], [0, 0, 0.19]]}, {"site": "S3", "mean": 0.19, "tensor": [[0.18, 0, 0], [0, 0.18, 0], [0, 0, 0.19]]}, {"site": "S4", "mean": 0.2, "tensor": [[0.18, 0, 0], [0, 0.18, 0], [0, 0, 0.23]]}], "infrared_active_frequencies_cm-1": [16, 18, 24, 28, 31, 42, 172, 177, 247, 252, 255, 290, 291, 293, 315, 346, 346, 360, 418, 421, 428, 431], "permittivity_that_each_adds": [0.0, 0.0, 0.0, 0.0, 0.0, 0.0, 0.0, 0.0, 0.0, 0.03, 0.0, 0.0, 0.0, 0.08, 0.0, 0.01, 0.0, 0.0, 0.0, 0.0, 0.0, 0.0], "other_optical_frequencies_cm-1": [], "highest_polar_longitudinal_frequency_cm-1": 431}, "ground_state": {"method": "r²SCAN+rVV10", "program": "dft", "energy_above_hull_meV_per_atom": 14, "magnetic_order": "none"}, "notes_on_the_results": {"notes": ["The least direct gap is only 0.99 eV in r²SCAN+rVV10, whose gaps are usually too narrow, so the electronic permittivity and the figures that grow with it may be too large. In our tests r²SCAN's ε∞ was 7% above measurement in GaAs, but 29% in Cu₂O, whose band edge has d states.", "Of the 0.13 that the ions add to the mean permittivity, 0.08 comes from the vibration at 293 cm⁻¹ (kinetic energy 62% Mo and 38% Se) and 0.03 from that at 252 cm⁻¹ (54% Se and 46% W). The polar vibrations' mean frequency, weighted by what each adds and taken over inverse squares, is 285 cm⁻¹. That leaves out those under 252 cm⁻¹, which together add under 0.01.", "The lowest optical vibration's kinetic energy is 63% W, 24% Se and 12% S, and the highest one's 76% S and 24% W.", "The lowest frequency is too near zero to tell whether the crystal would distort, since for such a vibration a real one under 20 cm⁻¹ can't be told from an imaginary one.", "The remaining notes are on the crystal's structure and ground state.", "The crystal's relaxation moved far from the starting structure.", "At its size, the gap in r²SCAN+rVV10 is typically 20 to 40% too narrow, by our tests, and can be under half the real one."]}, "run_times": {"this_property": ["r²SCAN+rVV10 finite-difference Γ-point phonons with their ground state (12 atoms, 144 k-points): 2.3 min on 16 vCPUs (Intel Xeon).", "r²SCAN DFPT permittivity and Born charges with their ground state (12 atoms, 144 k-points, further k-points of its own for the field's response): 49 s on 16 vCPUs (Intel Xeon).", "Together these used 50 vCPU-minutes."]}}